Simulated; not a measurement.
{"formula": "BiMgTi(PO4)3", "space_group": "R3c", "property": "effective masses", "method": {"name": "r²SCAN without spin–orbit coupling or phonons, as the bare bands' conductivity masses, averaged over each edge's carriers at 300 K", "program": "The DFT code and BoltzTraP2 26.3.1"}, "notes": ["A carrier's mass is the harmonic mean over directions.", "The distance to the next band is the least at one k-point, among the states within 0.1 eV of the edge.", "A density-of-states mass gives the effective density of states at 300 K, and can lie under the conductivity mass where a band isn't parabolic.", "Spin–orbit coupling on its heavy atoms can change the masses markedly.", "Values are capped at 50 mₑ. A heavier mass is only rough, and the interpolation's noise can make it far too light."], "caution": "Some of these results are doubtful; see the notes after them.", "values": {"electron_mass_mₑ": "over 50", "electron_masses_by_direction_mₑ": {"in the ab plane": "over 50", "along c": "over 50"}, "electron_density_of_states_mass_mₑ": 31, "effective_density_of_conduction_states_at_300_K_per_cm3": 4.4e+21, "conduction_bottom_at": "Γ", "distance_to_the_next_conduction_band_eV": 0.0, "hole_mass_mₑ": 4.0, "hole_masses_by_direction_mₑ": {"in the ab plane": 3.4, "along c": 6.0}, "hole_density_of_states_mass_mₑ": 4.6, "effective_density_of_valence_states_at_300_K_per_cm3": 2.5e+20, "valence_top_at": "Γ", "distance_to_the_next_valence_band_eV": 0.15}, "structure": {"cell": {"a": 8.891, "c": 19.539}, "sites": [["Bi", "6a", 0, 0, -0.0018], ["Mg", "6a", 0, 0, 0.1604], ["Ti", "6a", 0, 0, 0.3161], ["P", "18b", 0.0063, 0.3226, 0.4192], ["O", "18b", 0.0075, 0.1907, 0.3649], ["O", "18b", 0.014, 0.2621, 0.4901], ["O", "18b", 0.1625, 0.4919, 0.7509], ["O", "18b", 0.1661, 0.0033, 0.7387]], "relaxed_in": "r²SCAN", "starting_structure": "a calculated one from the Materials Project"}, "ground_state": {"method": "r²SCAN", "program": "dft", "energy_above_hull_meV_per_atom": 102, "magnetic_order": "none"}, "notes_on_the_results": {"notes": ["Electrons, whose edge lies at Γ: 59 mₑ in the ab plane and 67 along c, with a harmonic mean of 61. Their density-of-states mass, with all bands and valleys, is 31.5 mₑ. At the edge's own wavevector, the next band lies 0.06 eV higher. Among the states within 0.1 eV of the edge, that vertical distance falls to zero.", "The remaining notes are on the crystal's structure and ground state.", "Without spin–orbit coupling, a wide gap in r²SCAN of an oxide of Bi is typically within about 10% of the measured edge of absorption."], "on_the_method": {"known_error": "We have no test on bands as narrow as its electrons' and holes', whose masses depend strongly on the functional, and whose real carriers often hop as small polarons."}}, "run_times": {"this_property": ["r²SCAN single point with band energies, 6 runs (36 atoms, 3×3×3 k-mesh): from 10 s (bands at 19 k-points) to 2.1 min (bands at 160 k-points) on 16 vCPUs, summing to 6.3 min.", "r²SCAN single point with band energies (36 atoms, 3×3×3 k-mesh, bands at 2 k-points): 39 s on 4 vCPUs (Intel Xeon).", "BoltzTraP2, band interpolation and Boltzmann transport (36 atoms, 8 bands, 303 irreducible k-points): 10 s on 4 vCPUs (AMD EPYC).", "Together these used 1.7 vCPU-hours."]}}